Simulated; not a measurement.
{"formula": "Rb3La2CeS6", "space_group": "C2/m", "property": "electric field gradients and quadrupole couplings", "method": {"name": "r²SCAN+rVV10", "program": "dft", "known_error": "In our tests on 74 crystals, none a known magnet or with a U, 83 quadrupole couplings lay typically 10% from the measured ones, but small ones can be far off, and in four salts with nearly degenerate d orbitals Fe's Mössbauer splittings were mostly 1.6 to 3 times too large."}, "notes": ["The gradients are for atoms at rest. Vzz is the tensor's principal value of largest size. A coupling is the size of eQVzz/h, for the isotope's tabulated quadrupole moment Q (Stone, IAEA, INDC(NDS)-0833, 2021). A site's number counts its element's sites in the structure's order.", "Spin–orbit coupling is left out, which can move the gradients at and beside Ce. In our tests it moved some heavy elements' by next to nothing, and Bi's in Bi₂Se₃ by over half.", "The gradients are those of the magnetic state, whose order, uneven filling of the orbitals or slight distortion can give a site a gradient or an asymmetry that the structure's symmetry forbids. Where it makes a site's atoms differ, the largest is given. An NQR line leaves out the hyperfine field of that order, which would split it.", "The remaining notes are on the crystal's structure and ground state.", "r²SCAN leaves the 4f electron of trivalent Ce at the Fermi level, which can make an insulator a metal. A partly filled 4f shell has several states in r²SCAN, and a calculation can end in one that is up to 0.1 eV per atom above the lowest.", "r²SCAN+rVV10 can choose the wrong magnetic order, or give one to a crystal that really has none."], "caution": "The crystal's structure or ground state is in some doubt; see the notes after the results.", "structure": {"cell": {"a": 7.41, "b": 12.835, "c": 7.989, "beta": 108.01}, "sites": [["Rb", "2a", 0, 0, 0], ["Rb", "4g", 0, 0.3333, 0], ["La", "4h", 0, 0.1666, 0.5], ["Ce", "2d", 0, 0.5, 0.5], ["S", "4i", 0.2363, 0, 0.7004], ["S", "8j", 0.232, 0.3347, 0.7004]], "relaxed_in": "r²SCAN+rVV10", "starting_structure": "a calculated one from the Alexandria database"}, "values": {"sites": {"Rb1": {"Vzz_1e21_V_per_m2": -4.75, "asymmetry": 0.0, "isotope": "87Rb", "quadrupole_coupling_size_MHz": 15.3, "highest_NQR_line_MHz": 7.66}, "Rb2": {"Vzz_1e21_V_per_m2": -4.74, "asymmetry": 0.0, "isotope": "87Rb", "quadrupole_coupling_size_MHz": 15.3, "highest_NQR_line_MHz": 7.64}, "La": {"Vzz_1e21_V_per_m2": 6.46, "asymmetry": 0.0, "Vzz_axis": "at 58° to its shortest bond (to S)", "isotope": "139La", "quadrupole_coupling_size_MHz": 32.2, "highest_NQR_line_MHz": 6.89}, "Ce": {"Vzz_1e21_V_per_m2": null}, "S1": {"Vzz_1e21_V_per_m2": 0.35, "asymmetry": 0.25, "isotope": "33S", "quadrupole_coupling_size_MHz": 0.588, "highest_NQR_line_MHz": 0.297}, "S2": {"Vzz_1e21_V_per_m2": 0.36, "asymmetry": 0.24, "isotope": "33S", "quadrupole_coupling_size_MHz": 0.599, "highest_NQR_line_MHz": 0.303}}}, "ground_state": {"method": "r²SCAN+rVV10", "program": "dft", "energy_above_hull_meV_per_atom": 0, "magnetic_order": "ferromagnetic", "kind_of_order_is_decided_in_this_method": false}, "notes_on_the_results": {"notes": ["In 10²¹ V/m², Vzz comes out as +4.9 (asymmetry 0.00) at Ce. That isn't given as a value, since the f shell may be partly filled, and this calculation can't be relied on for which of its orbitals are filled.", "The remaining notes are on the crystal's structure and ground state.", "The magnetic order is undecided, since the lowest states are too close to rank with confidence. The spins lie 7.4 Å or more apart and hardly couple, so they would be paramagnetic at all but the lowest temperatures.", "Beside the open 4f shell of trivalent Ce, the gap in r²SCAN+rVV10 usually opens at the 4f levels, and one of this size was typically a third of HSE06's in our tests."]}, "run_times": {"this_property": ["r²SCAN+rVV10 single point with electric field gradients (12 atoms, 108 k-points, spin-polarised): 39 s on 16 vCPUs (Intel Xeon)."]}}